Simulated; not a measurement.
{"formula": "C10H18N2O3", "space_group": "P2_1", "property": "band gap", "method": {"name": "HSE06, without phonons or spin–orbit coupling, but for the values that name the coupling", "program": "dft", "known_error": "In our tests on crystals of molecules or rare-gas atoms, HSE06's gap was 2 to 4.6 eV narrower than our G₀W₀'s and 3.8 narrower than one measured band gap, though 0.3 above one edge of absorption."}, "notes": ["Coordinates of k are in the reciprocal axes of the conventional cell."], "structure": {"cell": {"a": 6.22, "b": 10.419, "c": 8.664, "beta": 107.39}, "sites": [["C", "2a", 0.0019, 0.001, 0.0075], ["C", "2a", 0.0141, 0.3962, 0.4865], ["C", "2a", 0.0349, 0, 0.1894], ["C", "2a", 0.168, 0.8937, 0.4297], ["C", "2a", 0.1698, 0.402, 0.0809], ["C", "2a", 0.2437, 0.0697, 0.2908], ["C", "2a", 0.3409, 0.7908, 0.4993], ["C", "2a", 0.4018, 0.1673, 0.8123], ["C", "2a", 0.4453, 0.0383, 0.2313], ["C", "2a", 0.4812, 0.1524, 0.9922], ["H", "2a", 0.0605, 0.9219, 0.6405], ["H", "2a", 0.0609, 0.5975, 0.0328], ["H", "2a", 0.1159, 0.5418, 0.7898], ["H", "2a", 0.1029, 0.3053, 0.049], ["H", "2a", 0.0911, 0.3013, 0.493], ["H", "2a", 0.1439, 0.4663, 0.5427], ["H", "2a", 0.2103, 0.4142, 0.2115], ["H", "2a", 0.2191, 0.1733, 0.2944], ["H", "2a", 0.2662, 0.6963, 0.4643], ["H", "2a", 0.2434, 0.2212, 0.7776], ["H", "2a", 0.2595, 0.8886, 0.9738], ["H", "2a", 0.325, 0.4103, 0.0476], ["H", "2a", 0.3948, 0.7978, 0.631], ["H", "2a", 0.3706, 0.0762, 0.7484], ["H", "2a", 0.4113, 0.5986, 0.7102], ["H", "2a", 0.4869, 0.8012, 0.4556], ["H", "2a", 0.4913, 0.9375, 0.2561], ["H", "2a", 0.5299, 0.2214, 0.7779], ["O", "2a", 0.076, 0.8743, 0.259], ["O", "2a", 0.2747, 0.0186, 0.4482], ["O", "2a", 0.3705, 0.7222, 0.9205], ["N", "2a", 0.209, 0.9827, 0.9621], ["N", "2a", 0.3854, 0.0585, 0.058]], "relaxed_in": "r²SCAN+rVV10", "starting_structure": "a measured one from the Crystallography Open Database"}, "values": {"band_gap_eV": 6.45, "gap_type": "direct", "valence_top_at": "zone-boundary point k = (0.5, 0, 0)", "conduction_bottom_at": "zone-boundary point k = (0.5, 0, 0)", "least_direct_gap_eV": 6.45, "band_gap_with_spin_orbit_eV": 6.45}, "ground_state": {"method": "r²SCAN+rVV10", "program": "dft", "energy_above_hull_meV_per_atom": 174, "band_gap_eV": 5.22, "magnetic_order": "none"}, "notes_on_the_results": {"notes": ["The valence bands are as high at a point near k = (0.33, 0, −0.33), to within 0.01 eV.", "Spin–orbit coupling doesn't change the gap in r²SCAN on this structure, and so is taken not to change HSE06's.", "The remaining notes are on the crystal's structure and ground state.", "Its volume ends 6% smaller than in the measured structure from which it began. The calculation leaves out thermal and zero-point expansion."]}, "run_times": {"this_property": ["HSE06 single point with band energies (66 atoms, 12 k-points, bands at 7 k-points): 63 s on 16 vCPUs (Intel Xeon).", "r²SCAN single point, 2 runs (66 atoms): 12 s (72 k-points) and 18 s (20 k-points) on 16 vCPUs.", "r²SCAN single point with band energies, 3 runs (66 atoms, 20 k-points): from 16 s (bands at 11 k-points) to 64 s (bands at 59 k-points) on 16 vCPUs (Intel Xeon), summing to 2.0 min.", "r²SCAN+SOC single point with band energies (66 atoms, 20 k-points, with a search for the band edges over many further k-points): 3.0 min on 16 vCPUs (Intel Xeon).", "Together these used 1.7 vCPU-hours.", "Of these, the runs added for a study of the band edges with spin–orbit coupling (methods run: r²SCAN, r²SCAN+SOC) used 87 vCPU-minutes.", "A calculation may also rest on runs that weren't added for it."]}}